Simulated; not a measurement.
{"formula": "Ti2MnIr2AuAl2", "space_group": "P-4m2", "property": "magnetic ground state among collinear orders", "method": {"name": "r²SCAN", "program": "dft", "known_error": "On metals of V to Ni other than oxides and halides in our tests, it told rightly whether a magnet has a net moment or is an antiferromagnet in 82 of 96, made strong magnets' net moments 14% too large on average, and gave moments to 13 of 22 that have no magnetic order. Its competing phases and elements may have used any of our builds. Put on one zero, their energies agreed within 0.13 meV per atom in nine of ten, but about one magnetic run in fifty ended in another state."}, "notes": ["The values leave out spin–orbit coupling."], "values": {"magnetic_order": "none", "kind_of_order_is_decided_in_this_method": true, "net_moment_μB_per_formula_unit": 0.0}, "structure": {"cell": {"a": 4.271, "c": 6.255}, "sites": [["Ti", "2g", 0, 0.5, 0.2319], ["Mn", "1a", 0, 0, 0], ["Ir", "1b", 0.5, 0.5, 0], ["Ir", "1d", 0, 0, 0.5], ["Au", "1c", 0.5, 0.5, 0.5], ["Al", "2g", 0, 0.5, 0.7601]], "relaxed_in": "r²SCAN", "starting_structure": "a calculated one from the Open Quantum Materials Database"}, "ground_state": {"method": "r²SCAN", "program": "dft", "energy_above_hull_meV_per_atom": 80}, "notes_on_the_results": {"notes": ["This is the lowest state found from six collinear starts. With the two compared states relaxed and with the full k-points, this state lies 247 meV per Mn below parallel spins."]}}